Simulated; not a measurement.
{"formula": "C12H34B12N4", "space_group": "P-1", "property": "band gap", "method": {"name": "HSE06, without phonons or spin–orbit coupling, but for the values that name the coupling", "program": "dft", "known_error": "In our tests on crystals of molecules or rare-gas atoms, HSE06's gap was 2 to 4.6 eV narrower than our G₀W₀'s and 3.8 narrower than one measured band gap, though 0.3 above one edge of absorption."}, "notes": ["Coordinates of k are in the reciprocal axes of the conventional cell."], "structure": {"cell": {"a": 8.118, "b": 8.275, "c": 8.704, "alpha": 69.33, "beta": 83.43, "gamma": 68.15}, "sites": [["C", "2i", 0.0814, 0.2289, 0.0711], ["C", "2i", 0.0778, 0.204, 0.7947], ["C", "2i", 0.145, 0.1078, 0.5483], ["C", "2i", 0.2334, 0.2688, 0.1173], ["C", "2i", 0.2637, 0.9607, 0.9761], ["C", "2i", 0.2807, 0.9271, 0.832], ["H", "2i", 0.0231, 0.6633, 0.2626], ["H", "2i", 0.032, 0.6457, 0.9829], ["H", "2i", 0.021, 0.2207, 0.5002], ["H", "2i", 0.0348, 0.1411, 0.1786], ["H", "2i", 0.1458, -0.0199, 0.5382], ["H", "2i", 0.1612, 0.4694, 0.4782], ["H", "2i", 0.188, 0.3446, 0.2037], ["H", "2i", 0.2152, 0.8392, 0.3407], ["H", "2i", 0.2225, 0.6425, 0.7091], ["H", "2i", 0.2574, 0.1402, 0.4829], ["H", "2i", 0.2855, 0.3504, 0.0092], ["H", "2i", 0.3301, 0.8771, 0.0933], ["H", "2i", 0.3412, 0.1401, 0.1776], ["H", "2i", 0.3634, 0.809, 0.7983], ["H", "2i", 0.3894, 0.5481, 0.1769], ["H", "2i", 0.4093, 0.229, 0.7746], ["H", "2i", 0.508, 0.1716, 0.4477], ["B", "2i", 0.3021, 0.4822, 0.4865], ["B", "2i", 0.3333, 0.6976, 0.4072], ["B", "2i", 0.3384, 0.5834, 0.6227], ["B", "2i", 0.4353, 0.5278, 0.3109], ["B", "2i", 0.4453, 0.3424, 0.6607], ["B", "2i", 0.5047, 0.3083, 0.4684], ["N", "2i", 0.1359, 0.1335, 0.9502], ["N", "2i", 0.1636, 0.0804, 0.721]], "relaxed_in": "r²SCAN+rVV10", "starting_structure": "a measured one from the Crystallography Open Database"}, "values": {"band_gap_eV": 5.8, "gap_type": "indirect", "valence_top_at": "zone-boundary point k = (0.5, 0.5, 0.5)", "conduction_bottom_at": "zone-boundary point k = (0.5, 0.5, 0)", "least_direct_gap_eV": 5.84, "least_direct_gap_at": "zone-boundary point k = (0, 0.5, 0.5)", "band_gap_with_spin_orbit_eV": 5.8}, "ground_state": {"method": "r²SCAN+rVV10", "program": "dft", "energy_above_hull_meV_per_atom": 226, "band_gap_eV": 4.9, "magnetic_order": "none"}, "notes_on_the_results": {"notes": ["Spin–orbit coupling doesn't change the gap in r²SCAN on this structure, and so is taken not to change HSE06's.", "The remaining notes are on the crystal's structure and ground state.", "Its volume ends 8% smaller than in the measured structure from which it began. The calculation leaves out thermal and zero-point expansion."]}, "run_times": {"this_property": ["HSE06 single point with band energies (62 atoms, 12 k-points, bands at 10 k-points): 31 s on 16 vCPUs (AMD EPYC).", "r²SCAN single point, 2 runs (62 atoms): 5 s (3×3×3 k-mesh) and 13 s (80 k-points) on 16 vCPUs (AMD EPYC).", "r²SCAN single point with band energies, 2 runs (62 atoms, 3×3×3 k-mesh): 16 s (bands at 107 k-points) and 23 s (bands at 90 k-points) on 16 vCPUs (AMD EPYC).", "r²SCAN+SOC single point with band energies (62 atoms, 3×3×3 k-mesh, with a search for the band edges over many further k-points): 22 s on 16 vCPUs (AMD EPYC).", "Together these used 29 vCPU-minutes.", "Of these, the runs added for a study of the band edges with spin–orbit coupling (methods run: r²SCAN, r²SCAN+SOC) used 21 vCPU-minutes.", "A calculation may also rest on runs that weren't added for it."]}}